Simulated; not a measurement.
{"formula": "Sn2Ge2O7", "space_group": "P-1", "property": "refractive index and optical absorption", "method": {"name": "r²SCAN by independent particles, moved to HSE06's gap, without excitons, local fields, phonons or spin–orbit coupling", "program": "dft", "known_error": "In our tests on 54 crystals with direct gaps over 1.2 eV, it missed the refractive index measured below the gap by 3% on average, while Abbe numbers were about a quarter too high, and absorption near the edge was often only half the measured."}, "notes": ["The onsets share the error of HSE06's gap. In our tests on 31 oxides and halides of Zn, Cd, Ga, In, Ge, Sn or Sb, HSE06's gap was nearly always narrower than the measured one, by 0.55 eV on average.", "The remaining notes are on the crystal's structure and ground state.", "The gap in r²SCAN is typically 20 to 30% too narrow, by our tests."], "structure": {"cell": {"a": 6.834, "b": 6.854, "c": 13.157, "alpha": 80.64, "beta": 83.79, "gamma": 81.94}, "sites": [["Sn", "2i", 0.0761, 0.1871, 0.1388], ["Sn", "2i", 0.1417, 0.4125, 0.347], ["Sn", "2i", 0.3407, 0.259, 0.642], ["Sn", "2i", 0.4325, 0.7446, 0.1304], ["Ge", "2i", 0.064, 0.2904, 0.8728], ["Ge", "2i", 0.1432, 0.8919, 0.3693], ["Ge", "2i", 0.3527, 0.7721, 0.5761], ["Ge", "2i", 0.4402, 0.7947, 0.8014], ["O", "2i", 0.0534, 0.4753, 0.1817], ["O", "2i", 0.0439, 0.2541, 0.6334], ["O", "2i", 0.0781, 0.1284, 0.2992], ["O", "2i", 0.0977, 0.8812, 0.138], ["O", "2i", 0.1455, 0.2893, 0.9917], ["O", "2i", 0.1877, 0.9234, 0.4944], ["O", "2i", 0.2182, 0.7833, 0.8763], ["O", "2i", 0.2498, 0.5583, 0.6293], ["O", "2i", 0.2898, 0.23, 0.7979], ["O", "2i", 0.3661, 0.7669, 0.3153], ["O", "2i", 0.3899, 0.0903, 0.1443], ["O", "2i", 0.3807, 0.9309, 0.67], ["O", "2i", 0.4177, 0.2679, 0.4918], ["O", "2i", 0.4351, 0.4212, 0.2391]], "relaxed_in": "r²SCAN", "starting_structure": "a calculated one from the Materials Project"}, "values": {"refractive_index_at_long_wavelengths": 1.97, "electronic_permittivity": 3.9, "refractive_index_at_589_nm": 2.04, "refractive_index_at_589_nm_by_polarisation": {"at 34° from c": 2.01, "at 38° from b": 2.04, "at 41° from a": 2.07}, "birefringence_at_long_wavelengths": 0.051, "birefringence_at_589_nm": 0.062, "abbe_number": 18, "onset_of_direct_absorption_at_1_per_μm_eV": 3.3, "onset_above_band_gap_eV": 0.21, "onset_of_direct_absorption_at_10_per_μm_eV": 3.86, "direct_absorption_at_589_nm_per_μm": 0, "efficiency_of_an_ideal_solar_cell_0.5_μm_thick_by_direct_absorption_percent": 2.4}, "ground_state": {"method": "r²SCAN", "program": "dft", "energy_above_hull_meV_per_atom": 88, "magnetic_order": "none"}, "notes_on_the_results": {"notes": ["Every transition is moved up by 0.71 eV, which makes the least direct gap 3.10 eV, as in HSE06. That is also its band gap, to within 0.02 eV.", "The transition across r²SCAN's least direct gap, at Γ, is weak: its Kane energy 2|p|²/m is 0.09 eV, as a mean over polarisations. The first transition at that point whose mean Kane energy is 1 eV or more lies 2.13 eV higher.", "Some polarisation reaches 1 per μm at 3.13 eV, and at 3.44 eV all of them do, a spread of 0.31 eV. The first polarisation lies at 36° from c and the last at 33° from c, 69° apart.", "Up to 10 eV, the mean ε₂, smoothed, has peaks of 2.5 at 4.3 eV, 3.1 at 6.6 eV and 3.4 at 8.6 eV.", "Sunlight (AM1.5G) offers 1.4 mA/cm² above the band gap of 3.09 eV, of which a film 500 nm thick on a mirror, with no reflection at its front, absorbs 1.0. With only the radiative loss of a perfect absorber with that gap, a film's efficiency would be 2.4%."]}, "run_times": {"this_property": ["HSE06 single point with band energies (44 atoms, 18 k-points, bands at 6 k-points): 52 s on 32 vCPUs (AMD EPYC).", "r²SCAN single point with independent-particle optics, 2 runs (44 atoms, 32 k-points): 35 s (1 k-point for the optics, 62 empty bands) and 23 min (129 empty bands) on 16 vCPUs (AMD EPYC).", "Together these used 6.7 vCPU-hours."]}}